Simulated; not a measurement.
{"material": "amorphous Si₂₅Sb₁₀As₇Se₅₈", "nominal_atomic_percent": {"As": 7.0, "Sb": 10.0, "Se": 58.0, "Si": 25.0}, "how_its_cells_were_made": "A learned potential (a NEP) cooled 6 melts of about 100 atoms (starting temperature 1200 K) at 0.7 K/ps, under 0.3 GPa, and another, PET-MAD, annealed them. VASP, in r²SCAN+rVV10 without spin, then relaxed each glass's atoms and volume at 0 K. The melts were cooled under a load, which was chosen to bring six trial glasses near their measured densities. So fast a quench leaves more disorder than a real glass has, and the composition may really crystallise or unmix.", "cell": "Number 4 of 6. One cell's values scatter about the glass's.", "atoms_in_the_cell": {"As": 7, "Sb": 11, "Se": 59, "Si": 25}, "structure": {"method": "A learned potential's quench, last relaxed in r²SCAN+rVV10 by our DFT code.", "cubic_cell_side_angstrom": 14.558, "positions_angstrom": {"As": [[9.64, 3.27, 11.55], [3.07, 9.75, 2.44], [5.51, 9.75, 2.38], [6.54, 7.86, 1.16], [3.4, 3.12, 11.75], [11.31, 1.09, 3.84], [4.66, 13.24, 2.08]], "Sb": [[4.96, 8.15, 13.59], [4.68, 12.02, 7.42], [6.26, 9.82, 4.92], [11.2, 4.19, 4.81], [14.14, 10.83, 1.26], [1.47, 4.7, 10.46], [6.99, 12.17, 1.33], [13.78, 9.51, 4.51], [4.91, 0.4, 14.56], [9.13, 2.38, 4.71], [12.76, 9.33, 7.2]], "Se": [[13.29, 2.47, 10.43], [0.95, 7.55, 4.62], [5.51, 10.68, 13.21], [7.68, 2.55, 2.27], [14.29, 4.25, 13.31], [11.05, 13.65, 5.25], [12.92, 11.7, 13.66], [3.11, 5.4, 8.57], [7.35, 14.28, 14.31], [13.76, 11.66, 7.94], [7.66, 12.89, 3.85], [4.27, 14.05, 5.88], [14.02, 4.3, 7.3], [11.85, 7.88, 3.74], [6.79, 5.2, 4.76], [10.36, 2.95, 8.32], [0.52, 1.55, 0.79], [7.25, 12.81, 10.78], [7.82, 5.27, 8.99], [2.92, 4.86, 5.37], [4.83, 0.69, 9.51], [2.03, 10.98, 5.48], [3.55, 13.73, 12.63], [8.27, 8.32, 4.16], [5.54, 5.7, 1.42], [5.3, 4.51, 11.35], [12.18, 0.8, 13.35], [8.86, 2.91, 13.87], [1.58, 8.72, 8.11], [9.23, 5.89, 1.88], [2.32, 6.88, 11.65], [3.35, 3.98, 14.01], [1.86, 10.47, 12.2], [7.74, 6.71, 12.5], [0.66, 1.98, 4.32], [2.04, 1.79, 8.08], [2.67, 8.17, 0.61], [5.47, 8.05, 9.91], [4.25, 2.58, 3.12], [10.61, 10.93, 2.59], [13.24, 0.89, 7.06], [11.3, 5.65, 13.4], [10.83, 14.17, 10.33], [13.88, 7.99, 13.75], [11.95, 3.44, 1.56], [11.69, 6.11, 9.67], [7.8, 1.92, 10.8], [10.48, 14.42, 1.85], [10.24, 9.17, 14.04], [8.07, 14.28, 7.74], [2.63, 12.3, 9.0], [8.93, 8.84, 9.52], [1.08, 12.87, 1.75], [1.32, 4.98, 2.14], [10.51, 10.42, 6.36], [5.69, 2.77, 6.79], [12.28, 9.58, 10.82], [4.52, 7.95, 5.85], [10.23, 6.13, 6.27]], "Si": [[0.41, 2.31, 6.55], [3.42, 11.64, 13.44], [12.64, 2.73, 8.26], [2.23, 3.54, 3.67], [10.29, 9.45, 4.3], [9.9, 12.93, 3.44], [10.71, 7.93, 10.61], [2.39, 8.75, 5.94], [1.3, 3.63, 0.29], [3.03, 11.81, 1.18], [4.95, 3.83, 4.93], [9.93, 7.33, 12.73], [4.15, 1.2, 7.4], [1.01, 9.51, 14.08], [10.04, 5.24, 8.3], [10.17, 4.39, 0.41], [11.38, 1.61, 11.36], [4.12, 6.25, 10.4], [8.61, 14.5, 9.98], [7.56, 7.17, 10.2], [13.21, 2.52, 14.42], [1.33, 10.96, 7.72], [12.3, 9.6, 13.11], [7.33, 4.73, 2.54], [6.23, 13.54, 8.87]]}}, "density": {"method": "The volume that VASP's r²SCAN+rVV10 gave after the learned potential's quench.", "known_error": "It was about 4% under the measured density in 32 chalcogenide glasses and films.", "g_per_cm3": 3.89}, "thermal_conductivity": {"method": "Calculated by the harmonic theory of Allen and Feldman, in r²SCAN+rVV10 without spin, by our plane-wave PAW DFT code. That relaxed the cell's atoms again at its volume, to 0.003 eV/Å, and found its force constants by perturbation theory, at 300 eV and Γ. They were interpolated to 4×4×4 wavevectors. The long-ranged forces of the Born charges are left out in this cell, where the filled and empty levels at that k-point, which may be a defect's, lie within 0.5 eV, and the levels there are smeared by 0.05 eV. A mode's diffusivity sums its couplings to the others by the heat flux, and we gave that sum's delta function a Gaussian's standard deviation of 0.46 meV, which is four spacings of the lower half of the modes. The modes have Bose–Einstein statistics, and the structure is frozen at every temperature. Anharmonicity, the long free paths of sound waves, any electrons' heat and a film's interfaces are left out.", "known_error": "It usually reads low, and it failed its check on changes. For about 35 chalcogenide glasses and films at room temperature, it gave a median of about 0.75 of the measured value, and 0.6 to 1.15 for eight in ten. Most bulk selenides read about 0.7, as did Ge₂Sb₂Te₅, the best-measured film, while one laboratory's films and two Te-rich glasses mostly read high. It followed the changes among bulk Ge–Ga–Se glasses, but among like tellurides it did worse than assuming none. Other temperatures are unchecked, and many such glasses soften or crystallise below 600 K.", "at_300_k_w_per_m_k": 0.15, "along_x_y_and_z_at_300_k_w_per_m_k": [0.208, 0.102, 0.14], "by_temperature_w_per_m_k": {"100 K": 0.127, "150 K": 0.138, "200 K": 0.144, "250 K": 0.148, "300 K": 0.15, "400 K": 0.153, "500 K": 0.154, "600 K": 0.155}}, "run_times": ["r²SCAN+rVV10 relaxation, perturbation theory and Allen–Feldman sums in our DFT code (102 atoms): 938 s on 16 vCPUs (AMD EPYC)."]}